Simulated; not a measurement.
{"formula": "La2N2Te", "space_group": "C2/c", "property": "spin–orbit splittings at the band edges", "method": {"name": "r²SCAN with spin–orbit coupling", "program": "dft", "known_error": "In our tests on 11 semiconductors with no atom heavier than tellurium, r²SCAN's split-off energies were typically 5% under the measured ones (in Carrier and Wei, arXiv:cond-mat/0403409), while its gaps are usually too narrow, and its spin splittings have had only one test against measurement (Sakano et al., arXiv:1205.3005)."}, "notes": ["The bands, and so the gap, were made self-consistent with spin–orbit coupling, with no atom moved.", "The crystal has an inversion, which with time reversal keeps every level twofold, so no band's spins are split.", "Coordinates of k are in the reciprocal axes of the conventional cell."], "caution": "The crystal's structure or ground state is in some doubt; see the notes after the results.", "structure": {"cell": {"a": 14.881, "b": 4.364, "c": 6.896, "beta": 100.18}, "sites": [["La", "8f", 0.1545, 0.2212, 0.1512], ["N", "8f", 0.2258, 0.3705, 0.5306], ["Te", "4e", 0, 0.7253, 0.25]], "relaxed_in": "r²SCAN", "starting_structure": "a calculated one from the Alexandria database"}, "values": {"r²SCAN_gap_without_the_coupling_eV": 0.87, "r²SCAN_gap_with_the_coupling_eV": 0.87, "valence_top_at": "near k = (0.98, 0.43, −0.01)", "conduction_bottom_at": "zone-boundary point k = (1, 0, 0)", "valence_spin_splitting_meV": 0, "valence_spin_splitting_coefficient_α_eV_Å": 0, "conduction_spin_splitting_meV": 0, "conduction_spin_splitting_coefficient_α_eV_Å": 0}, "ground_state": {"method": "r²SCAN", "program": "dft", "energy_above_hull_meV_per_atom": 32, "magnetic_order": "none"}, "notes_on_the_results": {"notes": ["Without the coupling, neither edge is a threefold level that lies clear of the other bands, so no split-off energy is given.", "The remaining notes are on the crystal's structure and ground state.", "Without spin–orbit coupling, a narrow gap in r²SCAN of a compound of Sb, Te, Hg or Tl can be too wide as well as too narrow."]}, "run_times": {"this_property": ["r²SCAN+SOC single point with band energies (10 atoms, 72 k-points, with a search for the band edges): 4.5 min on 16 vCPUs (AMD EPYC)."]}}